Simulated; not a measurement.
{"subject": "A step of wet etching: the Y–O bond of Y(OH)F(H₂O)–OY(OH)₂(H₂O), attacked in water by water, with 3 further water molecules", "context": "The cluster is a free molecule that stands for one site of Y₂O₃, with no lattice to hold it. A metal starts with at most four neighbours here, fewer than it has in many solids, and so may react far more easily than its film. Its levels include its uptake of water, which is taken to be fast, so they aren't like for like with a nonmetal's. It can take up only the case's own few waters, which it shares with any second metal, so it may still have too few. The etchant is met in rinses and every aqueous bath. Clusters and etchants are crossed systematically, so this needn't be a workable etch, and one step's rate isn't a film's etch rate.", "cluster_smiles": "[OH][Y]([OH])(<-[OH2])[O:2][Y:1]([OH])(<-[OH2])[F]", "etchant_smiles": "[OH2:3]", "numbered_atoms": "1 is the centre, 2 leaves it, and 3 or an atom like it attacks. Protons on N, O, S and halogens are free to move, so the names are of the starting forms.", "total_charge": 0, "method": {"search": "A learned potential (OrbMol-v2), with a correction for the solvent that we fitted to DFT, searched at random for the complexes, intermediates and saddles, with protons passing directly or by way of the other molecules. It kept only paths on which the named etchant breaks the named bond, though a water may bind the centre too, and which leave the cluster's other bonds whole. So an attack by another of the molecules, on another bond or on a capping group may be faster. It also left out structures with a further bridge to a metal, which can be much lower. Most of that search ran on a quicker network that we taught to copy the potential, which then refined the lowest. A second search tried more of the waters on each metal, and other ways of sharing them and their protons, at the minima and saddles of the likelier paths, and a third did so again at those that then seemed to decide the barrier. DFT converged those that seemed clearly lower, and ωB97M-V chose among them. B3LYP-D4 binds each of a metal's ligands about 10 kJ/mol more weakly than ωB97M-V. That, and its liking for H₃O⁺, were then allowed for in choosing those forms, the paths and the side wells. All structures are closed shells, so no path by way of radicals, or of the solid's own electrons and holes, was searched.", "structures_and_vibrations": "B3LYP-D4 in PySCF, in a C-PCM continuum of water with SMD's radii (but at least 2 Å for metals), then converged the lowest candidates, followed each saddle downhill to both its ends by relaxations in short steps, and gave the vibrations, by differences of its forces. Its basis is def2-SVP on H to F, and def2-TZVP on heavier atoms without the main groups' f functions, with diffuse functions on N, chalcogens and halogens. Every structure, vibration and energy here is from DFT or beyond. ", "energies": "Final energies are single points by PySCF, in the def2-TZVPD basis with density fitting, in SMD's continuum of water at 25 °C, with SMD18's radii for Br and I and at least 2 Å for each metal. Elements past Kr have def2's scalar-relativistic core potentials, and there is no other relativity, no spin–orbit coupling and no counterpoise correction. The second continuum is C-PCM, with 1.2 times the van der Waals radii (1.32 Å for H, and at least 2.4 Å for metals) and no surface tensions. The values in a vacuum are on the same structures. There most ions with two or more negative charges don't bind their last electrons, which only the basis holds in. CCSD(T) is a composite estimate of its basis limit in a vacuum, with ωB97M-V's solvation energy added: Hartree–Fock in quadruple zeta, MP2's correlation extrapolated from triple and quadruple zeta (both by PySCF), and Psi4's DLPNO-CCSD(T) less its local MP2 in triple zeta, with its normal cut-offs, but for a tight one on pairs and looser ones on triples. The bases are jun-cc-pV(n+d)Z for H, B to F and Al to Cl, cc-pwCVnZ for the d block, and aug-cc-pwCVnZ less its highest diffuse shell for the heavier p block, with core potentials from Cu on. The d block's outer cores and the heavier p block's d shells are correlated, and other cores are frozen. On 14 small reactions of ours, the local approximation was 0.014 eV (0.6% of their mean size) from canonical CCSD(T) on average, and at most 0.04 eV (3%), and bound every complex a little too weakly.", "charges_and_bond_orders": "Charges, Wiberg's bond orders (both in intrinsic atomic orbitals) and frontier levels are ωB97M-V's in SMD. Atoms are numbered by their lines in that point's own structure, and angles are in degrees.", "free_energies": "A free energy adds to each method's energy the zero-point and thermal terms of a rigid rotor and harmonic oscillator, with Grimme's free-rotor entropy for soft modes, at 1 mol/L. Each state is the lowest arrangement that was found for it, with no symmetry number or entropy of conformers, so values are for one bond. Changes of conformer and of hydrogen bonds, the moves of protons away from an intermediate's centre or within the reactants' and products' complexes, and a metal's uptake of water are all taken to be fast.", "barriers_and_rates": "The barrier is the largest rise in free energy along the path, from the separate reactants, their complex, or any intermediate that is reached before that rise's top. B3LYP-D4, with estimated thermal terms, judges which minima off the path are so reached. But where such a minimum seemed deep enough to raise the barrier, and its way in lay within about 30 kJ/mol of that top, ωB97M-V at 25 °C settles it for all methods. Every method's barrier is along the path that is lowest by ωB97M-V, which needn't be its own lowest. Rates are Eyring's, with no tunnelling or recrossing. The continuum is that of pure water at 25 °C at every temperature, which is a rough stand-in for a hot or concentrated bath, and its own entropy is counted in the energy. Bringing molecules together costs a gas's entropy here, so a barrier from the separate reactants probably grows too fast with temperature, by roughly 15 kJ/mol in 100 K, and these rates give no reliable activation energy."}, "known_errors": "These calculations missed their check against measurements, in every method. On 31 measured rates of molecules in water, ωB97M-V's barriers are 13 kJ/mol (17%) off on average, which is over a hundredfold in rate. It orders 49 of 53 clearly different pairs of molecules' rates rightly, but its differences are about as far off as the measured ones are large. Against 19 etch rates of Si, Ge and their compounds, each taken as one site's barrier, it's 27 kJ/mol (30%) off, and orders only 16 of 21 clear pairs rightly, so it doesn't predict selectivities. Its 22 activation energies are 30 kJ/mol (51%) too low on average. No molecule tested an oxidation, fluoride's attack on Si, or any bond of Si or Ge but Si–O, and nothing tested HfO₂, ZrO₂, a low-k film or any III–V compound but AlN. For metals, ωB97M-V's barriers are 15 kJ/mol (29%) too low on average for eight exchanges on dissolved Al and Ga. Against nine etch rates of metals' oxides they are 44 (54%) too low, and order only 8 of 14 clear pairs rightly. In our own tests, three new searches in place of the one, with an earlier and less thorough way of following them up, moved 102 barriers by 4 kJ/mol (6%) on average, 13 of them by over 10, and by at most 26. Converging and vibrating the structures again in a triple-zeta basis on every atom moved 21 smaller cases' barriers by 1.2 kJ/mol (1.4%) on average, and by at most 4. The forces leave out the grid's response. Adding it, on a finer grid, moved 34 structures' free energies by 0.3 kJ/mol on average (0.4% of a typical barrier), and by at most 3.", "separate_reactants": {"about": "The zero of every level is the cluster alone at 1 mol/L, and the etchant together with its waters at 13.8 mol/L, which is pure water's 55.3 shared among such clusters, each in the continuum. The cluster's form has OH(Y) and OH(Y)(Y) in place of the named form's O(Y)(Y) and OH₂(Y), since none was found that is clearly lower by ωB97M-V. Its metal has taken up no more water there, so the other levels include any that it then binds.", "cluster": {"centre": "Y6", "centre's_charge": 1.62, "centre's_neighbours": [{"atoms": "Y6–O5", "group": "OH(Y), which leaves", "length_ang": 2.242, "bond_order": 0.48, "charge": -0.84, "hydrogen_bonds_accepted": 0}, {"atoms": "Y6–O7", "group": "OH", "length_ang": 2.193, "bond_order": 0.57, "charge": -0.89, "hydrogen_bonds_accepted": 1, "angle_from_the_leaving_atom": 101}, {"atoms": "Y6–O8", "group": "OH", "length_ang": 2.134, "bond_order": 0.74, "charge": -0.95, "hydrogen_bonds_accepted": 0, "angle_from_the_leaving_atom": 110}, {"atoms": "Y6–F9", "group": "F", "length_ang": 2.104, "bond_order": 0.61, "charge": -0.65, "hydrogen_bonds_accepted": 0, "angle_from_the_leaving_atom": 111}], "highest_filled_eV": -10.507, "lowest_empty_eV": 0.458}, "etchant_with_its_waters": {"molecules": "4 H₂O", "highest_filled_eV": -11.552}}, "mechanism": "hydrolysis, in which the metal's uptake of water isn't counted as a step of its own", "lowest_path_found": [{"point": "the reactants' complex", "molecules": "Y₂H₁₃O₉F + H₂O", "free_energy_at_25_C_kJ_per_mol": {"ωB97M-V": -77.2, "PBE0-D3(BJ)": -61.7, "r²SCAN-D4": -78.2, "LC-ωPBE-D3(BJ)": -69.1, "ωB97M-V in C-PCM": -125.9}, "energy_without_thermal_terms_by_ωB97M-V_kJ_per_mol": -139.6, "centre": "Y6", "centre's_charge": 1.47, "centre's_neighbours": [{"atoms": "Y6–O5", "group": "OH(Y), which leaves", "length_ang": 2.257, "bond_order": 0.48, "charge": -0.84, "hydrogen_bonds_accepted": 0}, {"atoms": "Y6–O7", "group": "OH", "length_ang": 2.199, "bond_order": 0.59, "charge": -0.89, "hydrogen_bonds_accepted": 1, "angle_from_the_leaving_atom": 89}, {"atoms": "Y6–O8", "group": "OH₂", "length_ang": 2.425, "bond_order": 0.29, "charge": -0.7, "hydrogen_bonds_accepted": 0, "angle_from_the_leaving_atom": 168}, {"atoms": "Y6–F9", "group": "F", "length_ang": 2.117, "bond_order": 0.61, "charge": -0.65, "hydrogen_bonds_accepted": 0, "angle_from_the_leaving_atom": 102}, {"atoms": "Y6–O11", "group": "OH₂", "length_ang": 2.434, "bond_order": 0.29, "charge": -0.73, "hydrogen_bonds_accepted": 0, "angle_from_the_leaving_atom": 87}, {"atoms": "Y6–O13", "group": "OH₂", "length_ang": 2.407, "bond_order": 0.29, "charge": -0.76, "hydrogen_bonds_accepted": 0, "angle_from_the_leaving_atom": 90}]}, {"point": "saddle 1", "what": "Between the two ends of its descents, Y6–O5 breaks.", "unstable_mode_per_cm": "120i", "that_mode_mostly_changes": ["O5–Y6"], "free_energy_at_25_C_kJ_per_mol": {"ωB97M-V": -40.5, "PBE0-D3(BJ)": -28.3, "r²SCAN-D4": -49.5, "LC-ωPBE-D3(BJ)": -34.5, "ωB97M-V in C-PCM": -77.0}, "energy_without_thermal_terms_by_ωB97M-V_kJ_per_mol": -110.6, "centre": "Y6", "centre's_charge": 1.53, "centre's_neighbours": [{"atoms": "Y6–O5", "group": "OH(Y), which leaves", "length_ang": 3.174, "bond_order": 0.08, "charge": -0.86, "hydrogen_bonds_accepted": 1}, {"atoms": "Y6–Y2", "group": "Y(O)(O)(O)(O)(O)(O)", "length_ang": 4.022, "bond_order": 0, "charge": 1.42, "angle_from_the_leaving_atom": 34}, {"atoms": "Y6–O7", "group": "OH", "length_ang": 2.202, "bond_order": 0.57, "charge": -0.91, "hydrogen_bonds_accepted": 1, "angle_from_the_leaving_atom": 69}, {"atoms": "Y6–O8", "group": "OH", "length_ang": 2.221, "bond_order": 0.54, "charge": -0.91, "hydrogen_bonds_accepted": 1, "angle_from_the_leaving_atom": 111}, {"atoms": "Y6–F9", "group": "F", "length_ang": 2.091, "bond_order": 0.66, "charge": -0.62, "hydrogen_bonds_accepted": 0, "angle_from_the_leaving_atom": 147}, {"atoms": "Y6–O10", "group": "OH₂", "length_ang": 2.407, "bond_order": 0.3, "charge": -0.77, "hydrogen_bonds_accepted": 0, "angle_from_the_leaving_atom": 51}, {"atoms": "Y6–O13", "group": "OH₂", "length_ang": 2.376, "bond_order": 0.33, "charge": -0.75, "hydrogen_bonds_accepted": 0, "angle_from_the_leaving_atom": 75}]}, {"point": "the products' complex", "molecules": "YH₈O₅F + YH₇O₅", "free_energy_at_25_C_kJ_per_mol": {"ωB97M-V": -52.4, "PBE0-D3(BJ)": -43.2, "r²SCAN-D4": -62.5, "LC-ωPBE-D3(BJ)": -48.7, "ωB97M-V in C-PCM": -87.1}, "energy_without_thermal_terms_by_ωB97M-V_kJ_per_mol": -114.8, "centre": "Y6", "centre's_charge": 1.49, "centre's_neighbours": [{"atoms": "Y6–O5", "group": "OH₂(Y), which leaves", "length_ang": 3.913, "bond_order": 0, "charge": -0.76, "hydrogen_bonds_accepted": 0}, {"atoms": "Y6–O7", "group": "OH", "length_ang": 2.234, "bond_order": 0.51, "charge": -0.9, "hydrogen_bonds_accepted": 1}, {"atoms": "Y6–O8", "group": "OH₂", "length_ang": 2.383, "bond_order": 0.33, "charge": -0.74, "hydrogen_bonds_accepted": 0}, {"atoms": "Y6–F9", "group": "F", "length_ang": 2.129, "bond_order": 0.59, "charge": -0.66, "hydrogen_bonds_accepted": 0}, {"atoms": "Y6–O10", "group": "OH₂", "length_ang": 2.45, "bond_order": 0.29, "charge": -0.69, "hydrogen_bonds_accepted": 0}, {"atoms": "Y6–O11", "group": "OH₂", "length_ang": 2.391, "bond_order": 0.32, "charge": -0.75, "hydrogen_bonds_accepted": 0}, {"atoms": "Y6–O13", "group": "OH", "length_ang": 2.236, "bond_order": 0.51, "charge": -0.91, "hydrogen_bonds_accepted": 1}]}], "barrier": {"at_25_C_kJ_per_mol": {"ωB97M-V": 36.6, "PBE0-D3(BJ)": 33.5, "r²SCAN-D4": 28.7, "LC-ωPBE-D3(BJ)": 34.6, "ωB97M-V in C-PCM": 49.0}, "range_over_the_methods_kJ_per_mol": 20.3, "that_range_as_percent_of_ωB97M-V's_barrier": 55, "by_ωB97M-V_it_runs": "from the reactants' complex to saddle 1", "its_parts_by_ωB97M-V_kJ_per_mol": {"energy_in_a_vacuum": 51.6, "the_continuum": -22.6, "zero_point_energy": 0.1, "thermal_enthalpy": -5.8, "minus_T_times_entropy": 13.3}, "the_same_rise_by_the_structures'_B3LYP-D4_kJ_per_mol": 37.1}, "rates": [{"celsius": 25, "barrier_by_ωB97M-V_kJ_per_mol": 36.6, "log10_of_the_rate_per_second_in_pure_water": {"ωB97M-V": 6.4, "PBE0-D3(BJ)": 6.9, "r²SCAN-D4": 7.8, "LC-ωPBE-D3(BJ)": 6.7, "ωB97M-V in C-PCM": 4.2}}, {"celsius": 80, "barrier_by_ωB97M-V_kJ_per_mol": 38.4, "log10_of_the_rate_per_second_in_pure_water": {"ωB97M-V": 7.2, "PBE0-D3(BJ)": 7.7, "r²SCAN-D4": 8.4, "LC-ωPBE-D3(BJ)": 7.5, "ωB97M-V in C-PCM": 5.4}}, {"celsius": 160, "barrier_by_ωB97M-V_kJ_per_mol": 40.9, "log10_of_the_rate_per_second_in_pure_water": {"ωB97M-V": 8.0, "PBE0-D3(BJ)": 8.4, "r²SCAN-D4": 9.0, "LC-ωPBE-D3(BJ)": 8.3, "ωB97M-V in C-PCM": 6.5}}], "net_reaction": {"about": "That bond's reaction with the neutral reagent, between separate molecules in the continuum with no explicit water, each at 1 mol/L but for water, which is pure. The form of [OH][Y]([OH])(<-[OH2])[O][Y]([OH])(<-[OH2])[F] that is used has OH(Y) and OH(Y)(Y) in place of the named form's O(Y)(Y) and OH₂(Y), since none was found that is clearly lower by ωB97M-V. Against eight measured equilibria, ωB97M-V's net reactions are 28 kJ/mol (109%) too favourable for the four in which HF replaces a borate's OH, and 6 (47%) off on average for the rest.", "smiles": "O + [OH][Y]([OH])(<-[OH2])[O][Y]([OH])(<-[OH2])[F] >> [OH][Y]([OH])(<-[OH2])[F] + [OH][Y]([OH])([OH])<-[OH2]", "free_energy_at_25_C_kJ_per_mol": {"ωB97M-V": 39.3, "PBE0-D3(BJ)": 45.6, "r²SCAN-D4": 43.3, "LC-ωPBE-D3(BJ)": 43.6, "CCSD(T)": 39.9, "ωB97M-V in C-PCM": 49.2}, "energy_without_thermal_terms_by_ωB97M-V_kJ_per_mol": 70.7}, "starts_in_the_search": 11833, "series": ["M(OH)F(H₂O)–OM(OH)₂(H₂O), in which what changes is the element M", "Y(OH)F(H₂O)–OY(OH)₂(H₂O) with each etchant"], "structures_ang": {"the separate cluster": ["O 0.998 -3.219 0.296", "Y 0.105 -1.608 -0.771", "O -1.056 -2.201 -2.450", "O 1.674 0.009 -1.302", "O -1.166 -0.348 0.561", "Y -0.791 1.825 0.968", "O 1.219 2.051 0.122", "O -0.811 2.196 3.070", "F -2.149 3.045 -0.077", "H 1.009 -4.166 0.102", "H -1.150 -3.060 -2.882", "H 1.545 0.882 -0.743", "H 1.807 0.273 -2.225", "H 1.986 2.335 0.639", "H -1.369 2.773 3.607", "H -1.850 -0.788 1.087"], "the reactants' complex": ["O -0.408 -2.243 -1.056", "Y -1.420 -1.549 0.785", "O 0.590 -2.422 1.832", "O -2.662 -2.795 2.039", "O -0.503 0.407 1.493", "Y 1.374 1.116 0.459", "O 2.386 -0.730 1.094", "O 3.118 1.783 -1.088", "F 2.112 2.572 1.808", "O -1.797 1.413 -1.814", "O 0.001 2.883 -0.499", "O -2.941 -0.341 -0.298", "O 0.637 0.097 -1.593", "H 0.226 -2.972 -1.008", "H 0.586 -2.454 2.800", "H 3.995 2.046 -0.766", "H -2.506 -3.676 2.402", "H 0.320 -0.855 -1.438", "H 3.276 1.248 -1.882", "H -1.153 1.105 1.659", "H -2.320 0.737 -1.250", "H -0.371 3.531 0.118", "H -0.771 2.475 -0.978", "H 1.360 -1.796 1.572", "H -2.379 1.700 -2.533", "H -3.755 -0.717 -0.658", "H -0.173 0.560 -1.904", "H 3.180 -1.122 0.706"], "saddle 1": ["O -2.139 2.911 -0.189", "Y -0.285 1.473 0.532", "O -0.857 0.822 -1.726", "O -2.050 -0.101 0.943", "O 0.725 -0.035 1.840", "Y 0.813 -2.282 -0.401", "O -1.006 -2.460 0.827", "O -0.287 -1.633 -2.218", "F 1.420 -4.208 -0.945", "O 2.238 -2.020 1.520", "O -0.178 3.032 2.040", "O 1.684 1.766 -0.476", "O 2.317 -0.603 -1.155", "H -2.635 3.408 0.479", "H -0.643 -0.155 -1.966", "H -2.827 -0.061 0.367", "H -1.703 -1.065 0.895", "H 2.101 0.378 -0.885", "H -1.093 -2.112 -2.461", "H 0.139 -0.368 2.535", "H 1.758 -1.140 1.773", "H -2.801 2.566 -0.808", "H -0.579 3.909 1.979", "H -0.450 1.362 -2.420", "H 3.166 -1.799 1.352", "H 2.422 -0.592 -2.118", "H 2.393 2.175 0.041", "H -1.641 -3.166 0.643"], "the products' complex": ["O -0.428 1.896 2.017", "Y -0.671 2.188 -0.167", "O -0.390 1.016 -2.199", "O -2.558 1.029 -0.059", "O 1.671 1.845 -0.191", "Y 0.372 -1.809 0.327", "O -0.480 -1.460 -1.709", "O -1.880 -1.260 0.879", "F 0.278 -3.487 1.632", "O 1.490 -3.589 -0.930", "O 0.601 -0.434 2.269", "O -1.056 4.241 -0.625", "O 2.204 -0.630 -0.174", "H -1.197 1.996 2.595", "H -0.431 -0.017 -2.044", "H -3.088 0.916 -0.860", "H -2.194 -0.351 0.504", "H 1.934 0.834 -0.192", "H -2.091 -1.245 1.825", "H 2.164 2.253 0.536", "H 1.936 -3.335 -1.754", "H 1.516 -0.297 2.556", "H 0.183 0.509 2.206", "H 0.425 1.187 -2.694", "H 2.129 -4.138 -0.448", "H -1.783 4.833 -0.393", "H 2.697 -0.882 -0.967", "H -1.352 -1.808 -1.937"]}, "run_times": ["search by a learned potential (OrbMol-v2) plus a model of solvation (28 atoms): 593 s on 32 vCPUs (AMD EPYC).", "convergence of saddles, with the descents to their ends, by B3LYP-D4 in C-PCM water, in PySCF, 2 runs (28 atoms): 787 to 867 s each on 16 vCPUs (AMD EPYC).", "relaxation of the lowest candidates by B3LYP-D4 in C-PCM water, in PySCF, 3 runs (28 atoms): 443 to 732 s each on 16 vCPUs (AMD EPYC, Intel Xeon).", "search by a learned potential (OrbMol-v2) plus a model of solvation, 7 runs (12 to 28 atoms): 84 to 1,140 s each on 16 vCPUs (AMD EPYC, Intel Xeon).", "vibrations by B3LYP-D4 in C-PCM water, in PySCF, 4 runs (28 atoms): 921 to 1,206 s each on 32 vCPUs (AMD EPYC, Intel Xeon).", "def2-TZVPD single points in PySCF, in four functionals in SMD water, and in ωB97M-V also in C-PCM and a vacuum, 5 runs (28 atoms): 701 to 1,463 s each on 8 vCPUs (AMD EPYC, Intel Xeon).", "relaxation of the lowest candidates by B3LYP-D4 in C-PCM water, in PySCF, 2 runs (16 atoms): 291 to 478 s each on 8 vCPUs (AMD EPYC).", "vibrations by B3LYP-D4 in C-PCM water, in PySCF, 2 runs (16 atoms): 281 to 327 s each on 16 vCPUs (AMD EPYC, Intel Xeon).", "def2-TZVPD single points in PySCF, in four functionals in SMD water, and in ωB97M-V also in C-PCM and a vacuum, 6 runs (3 to 16 atoms): 18 to 558 s each on 4 vCPUs (AMD EPYC, Intel Xeon).", "relaxation of the lowest candidates by B3LYP-D4 in C-PCM water, in PySCF, 4 runs (3 to 12 atoms): 17 to 180 s each on 4 vCPUs (AMD EPYC).", "vibrations by B3LYP-D4 in C-PCM water, in PySCF, 4 runs (3 to 12 atoms): 7 to 235 s each on 4 vCPUs (AMD EPYC, Intel Xeon).", "search by a learned potential (OrbMol-v2) plus a model of solvation, 3 runs (3 to 10 atoms): 10 to 288 s each on 4 vCPUs (AMD EPYC)."]}